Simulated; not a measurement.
{"material": "amorphous Ni₅₀B₃₅Ta₁₅", "nominal_atomic_percent": {"B": 35.0, "Ni": 50.0, "Ta": 15.0}, "how_its_cells_were_made": "The learned potential PET-MAD-S 1.6 cooled 6 melts of about 100 atoms (starting temperature 3500 to 4000 K) at 98 to 110 K/ps, with its pressure corrected to DFT's, to 45% of their starting temperature, and then to 300 K in a few ps. VASP, in r²SCAN at one k-point, without spin, then relaxed each glass's atoms and volume at 0 K. So fast a quench leaves more disorder than a real glass has, and the composition may really crystallise or unmix.", "cell": "Number 1 of 6. One cell's values scatter about the glass's.", "atoms_in_the_cell": {"B": 35, "Ni": 50, "Ta": 15}, "structure": {"method": "A learned potential's quench, relaxed in r²SCAN by VASP.", "cubic_cell_side_angstrom": 9.967, "positions_angstrom": {"B": [[3.47, 1.12, 2.89], [5.19, 3.65, 1.1], [7.11, 1.28, 9.93], [6.51, 4.42, 7.54], [0.63, 4.52, 6.77], [4.88, 9.35, 1.22], [9.14, 1.06, 7.64], [9.52, 1.8, 3.51], [6.1, 6.89, 5.34], [7.16, 1.59, 2.94], [1.82, 3.5, 0.8], [2.07, 9.54, 9.37], [7.25, 9.66, 5.54], [8.28, 8.49, 8.36], [3.81, 5.69, 8.4], [6.43, 6.47, 0.48], [4.24, 6.98, 3.01], [5.32, 5.91, 3.95], [9.89, 6.03, 7.23], [5.27, 8.3, 7.91], [0.65, 6.29, 3.88], [2.64, 6.48, 9.46], [8.98, 9.14, 1.83], [8.07, 4.48, 4.47], [5.87, 0.24, 0.15], [4.42, 3.23, 5.48], [2.82, 1.05, 8.8], [3.35, 5.67, 6.54], [0.19, 0.23, 2.87], [0.76, 8.19, 6.55], [3.26, 0.4, 4.54], [3.11, 5.82, 2.11], [9.38, 5.77, 0.53], [8.13, 8.0, 2.95], [9.15, 7.55, 7.24]], "Ni": [[8.61, 4.37, 6.54], [1.37, 5.7, 0.78], [4.94, 8.94, 6.03], [1.82, 4.44, 2.64], [2.44, 8.8, 5.41], [9.04, 9.41, 6.42], [9.36, 5.45, 2.7], [1.26, 2.02, 2.37], [6.61, 8.39, 9.42], [0.27, 8.39, 4.35], [5.74, 7.69, 1.83], [5.34, 6.34, 7.22], [5.25, 1.3, 1.94], [2.32, 7.11, 3.46], [1.48, 6.31, 5.7], [8.21, 7.38, 0.99], [4.4, 4.08, 7.44], [2.4, 3.81, 6.19], [6.42, 4.95, 5.53], [0.35, 7.54, 2.14], [0.41, 2.55, 7.07], [4.26, 9.56, 9.16], [4.08, 6.92, 5.15], [5.74, 4.77, 9.39], [7.04, 9.69, 1.77], [3.02, 0.77, 0.91], [9.91, 4.56, 8.83], [1.26, 0.15, 7.53], [9.79, 3.68, 1.06], [3.56, 2.98, 1.96], [4.69, 7.02, 9.56], [7.14, 6.08, 3.32], [8.65, 0.06, 9.49], [3.64, 4.79, 4.22], [4.32, 9.07, 3.23], [8.89, 1.34, 1.58], [1.88, 5.52, 7.93], [5.11, 5.44, 1.92], [2.98, 2.44, 4.29], [6.07, 2.74, 6.59], [2.41, 3.12, 8.68], [8.33, 3.28, 2.95], [6.58, 8.37, 4.17], [6.94, 2.81, 1.11], [3.46, 4.69, 0.26], [0.73, 9.61, 0.97], [7.59, 5.0, 1.06], [2.03, 9.6, 3.03], [8.37, 0.04, 3.8], [7.07, 7.96, 6.8]], "Ta": [[6.63, 0.44, 7.7], [0.42, 3.81, 4.51], [8.01, 2.89, 8.64], [2.86, 8.04, 1.11], [2.96, 7.93, 7.64], [0.91, 0.9, 5.11], [7.85, 6.07, 8.54], [0.67, 1.7, 9.57], [4.91, 2.22, 9.25], [5.56, 0.98, 4.62], [8.16, 1.95, 5.55], [0.5, 7.67, 9.13], [5.84, 3.51, 3.51], [3.66, 1.37, 6.74], [8.69, 6.67, 5.19]]}}, "density": {"method": "The volume that VASP's r²SCAN gave after the learned potential's quench.", "known_error": "Against 31 measured amorphous metals it was 3% high on average, and its root-mean-square error in a change was 9%.", "g_per_cm3": 10.1}, "resistivity": {"method": "Calculated by the Kubo–Greenwood formula, in r²SCAN without spin, by our plane-wave PAW DFT code, at 500 eV on a shifted 3×3×3 mesh. The formula's delta function is broadened to a half-width of 0.1 eV at 1/e of its height. The conductivity is averaged over the axes. The structure is VASP's relaxed one, with no thermal motion, so the temperature enters only by the Fermi function. Spin–orbit coupling, localisation beyond the cell, and a real sample's impurities, voids and surfaces are left out.", "known_error": "It narrowly missed our bar on 93 measured amorphous metals with under 40% of Mn, Fe and Co. It was about 10% low on average, and the root-mean-square error of the logarithm was 26% (32% among films), against 53% for one constant. By a split made afterwards, the 71 that are based on transition metals give 21% against 28%, with 83% of clearly different pairs in the right order, where our bar is 85%. All ten that measure over 300 µΩ cm came out at 0.4 to 0.7 of that. Only one of the 93 held nitrogen, and none was a boride or phosphide of an early transition metal.", "at_300_k_microohm_cm": 178.0, "at_other_broadenings_microohm_cm": {"0.05 eV": 179.0, "0.2 eV": 174.0, "0.4 eV": 170.0}, "notes_on_the_results": {"cautions": ["Among the checked alloys that were calculated at 100 to 200 µΩ cm, one constant did as well as this method (22%), so a small difference from another such alloy may not be real."]}}, "density_of_states": {"method": "Our sums over the same levels, in r²SCAN without spin, by our plane-wave PAW DFT code, each broadened by exp(−x²/s²) with s = 0.15 eV, and counting both spins.", "known_error": "It wasn't checked against measurements. A measured Sommerfeld coefficient is larger than the bare one, by the electrons' coupling to vibrations and spins.", "at_the_fermi_level_per_ev_and_atom": 0.49}, "run_times": ["r²SCAN ground state and Kubo–Greenwood sums in our DFT code (100 atoms): 152 s on 16 vCPUs (AMD EPYC)."]}